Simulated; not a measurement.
{"series": "added X (2.2 per nm², or 1/4 for each (1×1) cell of the unreconstructed face), on bare Ru(10-10)", "what_changes": "the halogen X", "about": "These values are gathered from the members' own records, and the series may have further members that aren't given here. A pair of members is compared in the methods that have both. The methods disagree on it if two put it in opposite orders, each by more than any stated margin, and it's otherwise too close to tell if one is within that margin. Signs are counted likewise. A percentage is null where the mean size is within the margin. Agreement between methods doesn't show that they're right.", "quantities": [{"quantity": "the mean energy of 1/2 X₂(g) → X(surface), in eV", "methods_and_checks": ["r²SCAN+rVV10, on the lowest structures that a search on learned potentials and DFT's relaxations found. A mean or a change counts from the starting surface. RPBE and rev-vdW-DF2 are single points on the r²SCAN+rVV10 structures and lattice, and of those only rev-vdW-DF2 has dispersion. The cell keeps the untreated lattice, so a modified layer can be strained. Energies have no zero-point, thermal or spin–orbit terms, and none is a barrier. Against measurements, r²SCAN+rVV10 overbound atoms on metals by a mean 12% of their bonds (28% for halogens), where RPBE erred by 5%, and its shifts of levels were off by 38%. Both missed our marks."], "members": [{"member": "F", "note": "The added atoms lie on the surface, and break none of its back bonds. Its own record lists a doubt.", "r²SCAN+rVV10": -3.57, "RPBE": -3.08, "rev-vdW-DF2": -3.36}, {"member": "Cl", "note": "The added atoms lie on the surface, and break none of its back bonds. Its own record lists a doubt.", "r²SCAN+rVV10": -2.83, "RPBE": -2.22, "rev-vdW-DF2": -2.63}, {"member": "Br", "note": "The added atoms lie on the surface, and break none of its back bonds. Its own record lists a doubt.", "r²SCAN+rVV10": -2.72, "RPBE": -2.06, "rev-vdW-DF2": -2.51}, {"member": "I", "note": "The added atoms lie on the surface, and break none of its back bonds. Its own record lists a doubt.", "r²SCAN+rVV10": -2.64, "RPBE": -1.9, "rev-vdW-DF2": -2.44}], "agreement": {"margin": 0.03, "all methods": {"on_each_member's_sign": {"agree": 4, "disagree": 0}, "on_each_pair's_order": {"agree": 6, "disagree": 0}}, "RPBE against r²SCAN+rVV10": {"on_each_member's_sign": {"agree": 4, "disagree": 0}, "on_each_pair's_order": {"agree": 6, "disagree": 0}, "mean_difference": 0.625, "mean_absolute_difference_as_percent_of_the_mean_size": 21.3, "mean_absolute_difference_in_changes_between_members_as_percent_of_their_mean_size": 27.6}, "rev-vdW-DF2 against r²SCAN+rVV10": {"on_each_member's_sign": {"agree": 4, "disagree": 0}, "on_each_pair's_order": {"agree": 6, "disagree": 0}, "mean_difference": 0.205, "mean_absolute_difference_as_percent_of_the_mean_size": 7.0, "mean_absolute_difference_in_changes_between_members_as_percent_of_their_mean_size": 1.4}}}, {"quantity": "the change of the work function, in eV", "methods_and_checks": ["r²SCAN+rVV10, on the lowest structures that a search on learned potentials and DFT's relaxations found. A mean or a change counts from the starting surface. RPBE and rev-vdW-DF2 are single points on the r²SCAN+rVV10 structures and lattice, and of those only rev-vdW-DF2 has dispersion. The cell keeps the untreated lattice, so a modified layer can be strained. Energies have no zero-point, thermal or spin–orbit terms, and none is a barrier. Against measurements, r²SCAN+rVV10 overbound atoms on metals by a mean 12% of their bonds (28% for halogens), where RPBE erred by 5%, and its shifts of levels were off by 38%. Both missed our marks."], "members": [{"member": "F", "note": "Its own record lists a doubt.", "r²SCAN+rVV10": 0.6, "RPBE": 0.61, "rev-vdW-DF2": 0.59}, {"member": "Cl", "note": "Its own record lists a doubt.", "r²SCAN+rVV10": 0.34, "RPBE": 0.38, "rev-vdW-DF2": 0.3}, {"member": "Br", "note": "Its own record lists a doubt.", "r²SCAN+rVV10": 0.21, "RPBE": 0.23, "rev-vdW-DF2": 0.13}, {"member": "I", "note": "Its own record lists a doubt.", "r²SCAN+rVV10": -0.04, "RPBE": -0.02, "rev-vdW-DF2": -0.13}], "agreement": {"margin": 0.03, "all methods": {"on_each_member's_sign": {"agree": 3, "disagree": 0, "too_close_to_tell": 1}, "on_each_pair's_order": {"agree": 6, "disagree": 0}}, "RPBE against r²SCAN+rVV10": {"on_each_member's_sign": {"agree": 3, "disagree": 0, "too_close_to_tell": 1}, "on_each_pair's_order": {"agree": 6, "disagree": 0}, "mean_difference": 0.0225, "mean_absolute_difference_as_percent_of_the_mean_size": 7.6, "mean_absolute_difference_in_changes_between_members_as_percent_of_their_mean_size": 4.4}, "rev-vdW-DF2 against r²SCAN+rVV10": {"on_each_member's_sign": {"agree": 4, "disagree": 0}, "on_each_pair's_order": {"agree": 6, "disagree": 0}, "mean_difference": -0.055, "mean_absolute_difference_as_percent_of_the_mean_size": 18.5, "mean_absolute_difference_in_changes_between_members_as_percent_of_their_mean_size": 13.7}}}, {"quantity": "the energy to take off Ru(g), in eV", "methods_and_checks": ["r²SCAN+rVV10. Each value is one local removal from the lowest structure that a search found, with ligands from within 5 Å. What stays behind was only relaxed, so a value is an upper bound, and can jump by several eV between members with the atom that was within reach and how well its hole heals. All the methods share those structures, so their agreement doesn't make such a jump a trend in etching. None has been checked against a measurement. RPBE and rev-vdW-DF2 are single points on the r²SCAN+rVV10 structures and lattice, and of those only rev-vdW-DF2 has dispersion. The cell keeps the untreated lattice, so a modified layer can be strained. Energies have no zero-point, thermal or spin–orbit terms, and none is a barrier."], "members": [{"member": "F", "note": "Bonds cut: 8 Ru–Ru and 1 Ru–F. Its own record lists a doubt.", "r²SCAN+rVV10": 7.9, "RPBE": 6.8, "rev-vdW-DF2": 8.2}, {"member": "Cl", "note": "Bonds cut: 8 Ru–Ru and 1 Ru–Cl. Its own record lists a doubt.", "r²SCAN+rVV10": 7.92, "RPBE": 7.07, "rev-vdW-DF2": 8.31}, {"member": "Br", "note": "Bonds cut: 8 Ru–Ru and 1 Ru–Br. With the rest in its lowest known form it would be 7.84 eV in r²SCAN+rVV10, by a run with a doubt. Its own record lists a doubt.", "r²SCAN+rVV10": 7.95, "RPBE": 7.13, "rev-vdW-DF2": 8.35}, {"member": "I", "note": "Bonds cut: 8 Ru–Ru and 1 Ru–I. Its own record lists a doubt.", "r²SCAN+rVV10": 7.83, "RPBE": 7.06, "rev-vdW-DF2": 8.25}], "agreement": {"margin": 0.03, "all methods": {"on_each_member's_sign": {"agree": 4, "disagree": 0}, "on_each_pair's_order": {"agree": 2, "disagree": 1, "too_close_to_tell": 3}}, "RPBE against r²SCAN+rVV10": {"on_each_member's_sign": {"agree": 4, "disagree": 0}, "on_each_pair's_order": {"agree": 2, "disagree": 1, "too_close_to_tell": 3}, "mean_difference": -0.885, "mean_absolute_difference_as_percent_of_the_mean_size": 11.2, "mean_absolute_difference_in_changes_between_members_as_percent_of_their_mean_size": 268.4}, "rev-vdW-DF2 against r²SCAN+rVV10": {"on_each_member's_sign": {"agree": 4, "disagree": 0}, "on_each_pair's_order": {"agree": 3, "disagree": 1, "too_close_to_tell": 2}, "mean_difference": 0.377, "mean_absolute_difference_as_percent_of_the_mean_size": 4.8, "mean_absolute_difference_in_changes_between_members_as_percent_of_their_mean_size": 97.4}}}]}